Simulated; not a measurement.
{"material": "amorphous Zr₀.₇Si₀.₃O₂ on monolayer WSe₂", "family": "amorphous insulators on monolayer channels", "design": {"channel": "WSe2", "host": "Zr", "guest": "Si", "share": 0.3, "nitrogen": 0}, "what": "one periodic stack of amorphous Zr₀.₇Si₀.₃O₂ and monolayer WSe₂, with two interfaces", "formula": "W12Zr28H8O84Se24Si12", "method": "A stack is periodic, with one perfect trigonal prismatic sheet of 12 formula units between the two faces of a film of the insulator. The film was melted and quenched alone by the learned potential PET-MAD, with every mass set to 25 u, and four hydrogens on each face, which extra anions balance (two H₂O in an oxide). Restraints kept it within 21 Å, the anions apart, and each hydrogen on an anion near its face. That potential, with D3's dispersion, laid the sheet on the film and set the stack's height. Then r²SCAN+rVV10 relaxed its atoms for up to about eight steps at Γ, and r²SCAN at one other k-point lined up the sheet and the film's middle by the potentials at their atoms. The insulator's edges are medians over 6 cells of the glass alone, which PET-MAD quenched and r²SCAN relaxed. They are from PBE0 with 1/ε∞ of exact exchange, in one snapshot of PET-MAD's zero-point and 300 K vibrations. The sheet is cut from the 2H crystal, as r²SCAN+rVV10 relaxes that. Its edges are the free sheet's in HSE06, each moved as spin–orbit coupling moves r²SCAN's. The code is our DFT code, but for the crystal, the spin–orbit shifts and the glass's ε∞, which are VASP's.", "check_against_measurements": {"summary": "This method failed its check, against 20 barriers for holes by photoemission on MoS₂ and WS₂ of one or more layers. A change of insulator was 1.31 eV off (root mean square), where 0.5 was allowed and predicting no change gives 1.28. The values were 1.0 eV off, and the worst, one each of TiO₂ and ZnO, 2.5 eV. Three changes of channel on silica were 0.95 eV off, against 0.57. Six conduction edges by internal photoemission were from 0.4 eV too low to 1.4 eV too high. These figures are from before hydrogen was tethered to the anions in the melt. The channel's gap, which the barrier for electrons subtracts, is unchecked, as are the density, the permittivity and the bonds.", "properties": {}}, "caveats": ["The barriers rest on the dipoles of the film's faces, which the potential and the assumed amount of hydrogen set, and the standard errors leave that out. The potential feels no long-range field, and nothing keeps a film unpolarised. So a stack's barriers are for the film's middle, between faces whose own can differ by 2 eV. An insulator that is grown on a sheet may meet it quite differently, and its screening of the sheet's gap isn't included.", "A stack has a gap if r²SCAN gives it over 0.3 eV at its one k-point. The others are averaged in, and the mean is unsound if they are the majority.", "By our own rule, a cell is partly crystallised if its cations' strongest Bragg peak is over half a perfect crystal's. Glassy ones have 0.15 to 0.4 of it, and some lie between.", "The hybrid's gaps of these glasses can miss those of real films by about 2 eV either way. Silica's is 9.9 eV against a measured 8.9 (Afanas'ev and Stesmans, 2000).", "The quick quench leaves defects in some films, such as molecules of water, or silicon with under four anions."], "this_stack": {"electron_barrier_ev": 0.725, "hole_barrier_ev": 3.738, "r2scan_gap_at_one_k_point_ev": 2.139}, "mean_of_all_stacks": {"electron_barrier_ev": 1.121, "hole_barrier_ev": 3.341, "percent_with_a_gap": 100.0}, "partly_crystallised": false, "strongest_bragg_peak_of_the_cations": 0.307, "closest_pair_across_without_hydrogen": {"atoms": "Se–O", "angstrom": 2.98}, "hydrogens_on_no_anion": 0, "oxygens_with_two_or_more_hydrogens": 2, "silicons_with_under_four_anions": 0, "quench_ps": 14.1, "structure_from_learned_potential": {"lattice_angstrom": [[11.424, 0.0, 0.0], [-5.712, 9.894, 0.0], [0.0, 0.0, 27.805]], "sites_fractional": [["W", 0.169, 0.6797, 0.0534], ["Se", 0.835, 0.3466, 0.9934], ["Se", 0.8354, 0.3461, 0.113], ["W", 0.3355, 0.0132, 0.0531], ["Se", 0.0021, 0.6798, 0.9942], ["Se", 0.0025, 0.6797, 0.1133], ["W", 0.1685, 0.1799, 0.0531], ["Se", 0.8347, 0.848, 0.9948], ["Se", 0.8354, 0.847, 0.1137], ["W", 0.3347, 0.5122, 0.0528], ["Se", 0.0014, 0.1788, 0.9932], ["Se", 0.0028, 0.1807, 0.1133], ["W", 0.5021, 0.8478, 0.0532], ["Se", 0.1685, 0.513, 0.9933], ["Se", 0.1684, 0.512, 0.1125], ["W", 0.5019, 0.3465, 0.053], ["Se", 0.1678, 0.0123, 0.9935], ["Se", 0.1691, 0.0137, 0.113], ["W", 0.6692, 0.6805, 0.0536], ["Se", 0.3356, 0.3462, 0.993], ["Se", 0.3354, 0.3468, 0.1127], ["W", 0.835, 0.0142, 0.0539], ["Se", 0.5026, 0.6802, 0.9935], ["Se", 0.5013, 0.6802, 0.1122], ["W", 0.6685, 0.1795, 0.0533], ["Se", 0.3349, 0.8461, 0.9934], ["Se", 0.3351, 0.8468, 0.1129], ["W", 0.8353, 0.513, 0.0536], ["Se", 0.5022, 0.1798, 0.9933], ["Se", 0.5018, 0.1801, 0.1129], ["W", 0.0018, 0.8467, 0.0537], ["Se", 0.6696, 0.5147, 0.9938], ["Se", 0.6681, 0.5127, 0.1131], ["W", 0.0015, 0.3455, 0.053], ["Se", 0.6693, 0.0135, 0.9934], ["Se", 0.6678, 0.0137, 0.1135], ["Zr", 0.4825, 0.671, 0.6101], ["O", 0.9586, 0.5685, 0.7711], ["O", 0.0786, 0.5879, 0.4456], ["Zr", 0.1987, 0.4012, 0.3393], ["O", 0.2063, 0.661, 0.213], ["O", 0.6552, 0.9219, 0.4655], ["O", 0.6984, 0.196, 0.7975], ["O", 0.9716, 0.157, 0.4676], ["Zr", 0.0152, 0.1285, 0.6058], ["Zr", 0.4525, 0.0839, 0.5033], ["O", 0.4273, 0.1281, 0.8077], ["Zr", 0.3103, 0.4374, 0.5353], ["O", 0.3287, 0.1521, 0.5141], ["O", 0.8782, 0.1118, 0.7647], ["O", 0.653, 0.4789, 0.4432], ["Zr", 0.367, 0.9487, 0.7464], ["O", 0.8778, 0.3021, 0.6978], ["Zr", 0.8291, 0.9624, 0.4935], ["O", 0.6139, 0.6703, 0.5615], ["O", 0.4764, 0.103, 0.5865], ["O", 0.9179, 0.7109, 0.5656], ["Si", 0.4504, 0.1004, 0.3756], ["Zr", 0.5281, 0.189, 0.6542], ["Zr", 0.5565, 0.4985, 0.8129], ["O", 0.8963, 0.6746, 0.6962], ["O", 0.4605, 0.3426, 0.6663], ["O", 0.0396, 0.9714, 0.5328], ["Zr", 0.0339, 0.7638, 0.764], ["O", 0.3644, 0.3974, 0.2949], ["Zr", 0.7297, 0.1223, 0.7367], ["Si", 0.2239, 0.6923, 0.6883], ["Zr", 0.525, 0.7367, 0.7304], ["Si", 0.0519, 0.5593, 0.3873], ["O", 0.6823, 0.6298, 0.8634], ["O", 0.1435, 0.2082, 0.3514], ["O", 0.0966, 0.546, 0.6932], ["O", 0.2446, 0.2955, 0.737], ["O", 0.1859, 0.1569, 0.6431], ["Zr", 0.7106, 0.4195, 0.3848], ["O", 0.1673, 0.4673, 0.2778], ["O", 0.5445, 0.1643, 0.7294], ["Si", 0.9513, 0.3281, 0.6455], ["O", 0.0463, 0.4052, 0.3855], ["O", 0.9209, 0.7851, 0.9032], ["O", 0.9027, 0.7732, 0.8089], ["O", 0.1204, 0.0338, 0.4243], ["O", 0.5616, 0.9355, 0.7458], ["O", 0.3604, 0.6362, 0.5423], ["O", 0.6533, 0.1123, 0.66], ["O", 0.8608, 0.0179, 0.6607], ["O", 0.419, 0.9639, 0.3478], ["Si", 0.2172, 0.1555, 0.3879], ["Zr", 0.6724, 0.6074, 0.5055], ["Si", 0.5775, 0.2259, 0.7856], ["Zr", 0.2715, 0.1866, 0.7879], ["O", 0.5989, 0.2281, 0.3644], ["O", 0.4415, 0.0744, 0.4333], ["O", 0.562, 0.6618, 0.4487], ["O", 0.46, 0.4487, 0.4981], ["O", 0.1707, 0.8968, 0.5977], ["O", 0.352, 0.5265, 0.378], ["Si", 0.0262, 0.8661, 0.575], ["O", 0.144, 0.2443, 0.5462], ["O", 0.3804, 0.7174, 0.2853], ["O", 0.187, 0.4587, 0.4835], ["O", 0.8038, 0.8995, 0.8481], ["O", 0.3762, 0.3552, 0.8265], ["Zr", 0.4692, 0.4696, 0.4174], ["Zr", 0.0011, 0.3476, 0.4579], ["Zr", 0.9092, 0.9693, 0.7855], ["O", 0.3583, 0.5447, 0.2161], ["O", 0.2984, 0.7228, 0.6361], ["O", 0.5593, 0.3703, 0.8872], ["Zr", 0.8979, 0.5009, 0.7068], ["Si", 0.6008, 0.4795, 0.6863], ["Zr", 0.2543, 0.6758, 0.4923], ["O", 0.8095, 0.3514, 0.4408], ["O", 0.0031, 0.9184, 0.722], ["O", 0.0951, 0.0659, 0.8139], ["O", 0.2725, 0.0676, 0.7305], ["O", 0.6608, 0.6124, 0.6521], ["Si", 0.7678, 0.3501, 0.4967], ["O", 0.8131, 0.7876, 0.4825], ["O", 0.5252, 0.8742, 0.5879], ["O", 0.5736, 0.8203, 0.3754], ["O", 0.34, 0.7461, 0.7297], ["O", 0.4023, 0.5803, 0.6828], ["O", 0.9154, 0.3803, 0.5206], ["O", 0.2189, 0.8543, 0.7924], ["O", 0.3317, 0.136, 0.3612], ["O", 0.2909, 0.2793, 0.4296], ["Si", 0.2769, 0.6012, 0.2492], ["O", 0.9096, 0.5374, 0.3676], ["O", 0.8776, 0.2076, 0.6058], ["O", 0.6333, 0.3834, 0.7906], ["O", 0.6496, 0.2064, 0.5119], ["O", 0.1302, 0.6564, 0.5473], ["O", 0.9305, 0.4531, 0.6251], ["Zr", 0.9459, 0.5496, 0.5637], ["Zr", 0.3554, 0.8933, 0.595], ["O", 0.7388, 0.8213, 0.7405], ["O", 0.5056, 0.6626, 0.8002], ["Zr", 0.1645, 0.1318, 0.4882], ["O", 0.6925, 0.4036, 0.6823], ["O", 0.1846, 0.6612, 0.3583], ["Zr", 0.8131, 0.8045, 0.6779], ["O", 0.094, 0.3262, 0.6449], ["O", 0.5628, 0.4542, 0.359], ["Si", 0.5531, 0.7944, 0.4321], ["O", 0.3691, 0.9975, 0.6649], ["O", 0.1697, 0.8023, 0.7001], ["O", 0.5713, 0.531, 0.7373], ["O", 0.8286, 0.9986, 0.5626], ["O", 0.762, 0.4762, 0.5234], ["O", 0.3637, 0.4606, 0.6031], ["O", 0.3942, 0.7608, 0.4373], ["O", 0.9759, 0.9131, 0.6231], ["Zr", 0.2861, 0.3697, 0.6734], ["Zr", 0.7067, 0.0027, 0.619], ["Zr", 0.389, 0.7802, 0.3523], ["O", 0.3457, 0.8846, 0.5203], ["Zr", 0.1627, 0.9814, 0.6716], ["O", 0.6229, 0.8156, 0.6594], ["Si", 0.8207, 0.7692, 0.8585], ["H", 0.4479, 0.4197, 0.3131], ["H", 0.1832, 0.7226, 0.2278], ["H", 0.4279, 0.6092, 0.1951], ["H", 0.3884, 0.447, 0.2647], ["H", 0.5436, 0.7303, 0.8252], ["H", 0.5044, 0.2758, 0.879], ["H", 0.6493, 0.3864, 0.8932], ["H", 0.0087, 0.8646, 0.9008]]}, "structure_after_r2scan": {"lattice_angstrom": [[11.424, 0.0, 0.0], [-5.712, 9.894, 0.0], [0.0, 0.0, 27.805]], "sites_fractional": [["W", 0.1731, 0.6877, 0.0542], ["Se", 0.8391, 0.3552, 0.9938], ["Se", 0.8397, 0.3545, 0.114], ["W", 0.3391, 0.0212, 0.0536], ["Se", 0.0067, 0.6877, 0.9944], ["Se", 0.0067, 0.6882, 0.1144], ["W", 0.1728, 0.1882, 0.0536], ["Se", 0.8384, 0.8563, 0.9949], ["Se", 0.8395, 0.8551, 0.1145], ["W", 0.3387, 0.5204, 0.0535], ["Se", 0.0052, 0.1873, 0.9938], ["Se", 0.0071, 0.1891, 0.1141], ["W", 0.5061, 0.8558, 0.0539], ["Se", 0.1726, 0.5214, 0.9935], ["Se", 0.1723, 0.5201, 0.1136], ["W", 0.5061, 0.3552, 0.0536], ["Se", 0.1716, 0.0205, 0.9937], ["Se", 0.1729, 0.0217, 0.1137], ["W", 0.6733, 0.6885, 0.0543], ["Se", 0.3394, 0.3546, 0.9933], ["Se", 0.3393, 0.3544, 0.1137], ["W", 0.839, 0.0221, 0.0546], ["Se", 0.5066, 0.6886, 0.994], ["Se", 0.5056, 0.6882, 0.1133], ["W", 0.6727, 0.1882, 0.0539], ["Se", 0.3392, 0.8543, 0.9937], ["Se", 0.3394, 0.8555, 0.114], ["W", 0.8398, 0.5216, 0.0543], ["Se", 0.5061, 0.1881, 0.9937], ["Se", 0.5056, 0.1882, 0.1137], ["W", 0.0054, 0.8543, 0.0541], ["Se", 0.6742, 0.523, 0.9941], ["Se", 0.6724, 0.521, 0.1141], ["W", 0.0061, 0.3546, 0.0536], ["Se", 0.6731, 0.0218, 0.9939], ["Se", 0.672, 0.022, 0.1143], ["Zr", 0.4809, 0.6671, 0.6096], ["O", 0.9575, 0.5674, 0.7717], ["O", 0.076, 0.5863, 0.4465], ["Zr", 0.1957, 0.3993, 0.3385], ["O", 0.202, 0.6627, 0.2143], ["O", 0.6538, 0.9188, 0.4666], ["O", 0.6999, 0.193, 0.7962], ["O", 0.9713, 0.1544, 0.4674], ["Zr", 0.0149, 0.1268, 0.6056], ["Zr", 0.45, 0.0816, 0.5041], ["O", 0.4293, 0.1246, 0.8065], ["Zr", 0.3085, 0.4339, 0.5351], ["O", 0.3271, 0.1514, 0.5145], ["O", 0.8795, 0.1092, 0.7625], ["O", 0.6501, 0.4747, 0.4428], ["Zr", 0.367, 0.9459, 0.746], ["O", 0.8767, 0.2987, 0.6975], ["Zr", 0.8294, 0.9599, 0.4932], ["O", 0.6102, 0.6645, 0.5609], ["O", 0.477, 0.1006, 0.5857], ["O", 0.9165, 0.7081, 0.5658], ["Si", 0.4469, 0.0973, 0.3762], ["Zr", 0.5288, 0.1875, 0.6536], ["Zr", 0.5595, 0.4953, 0.8127], ["O", 0.8968, 0.6708, 0.6961], ["O", 0.4607, 0.3406, 0.6658], ["O", 0.0384, 0.9676, 0.5323], ["Zr", 0.0332, 0.7621, 0.764], ["O", 0.3616, 0.3982, 0.2939], ["Zr", 0.7294, 0.1182, 0.7357], ["Si", 0.2224, 0.6894, 0.6885], ["Zr", 0.5245, 0.7336, 0.7302], ["Si", 0.0504, 0.5591, 0.3881], ["O", 0.6824, 0.6298, 0.8625], ["O", 0.1407, 0.2064, 0.3512], ["O", 0.0944, 0.5434, 0.6936], ["O", 0.245, 0.2908, 0.7363], ["O", 0.1853, 0.1544, 0.6428], ["Zr", 0.7087, 0.4177, 0.3841], ["O", 0.1629, 0.4681, 0.2784], ["O", 0.5445, 0.16, 0.7284], ["Si", 0.9499, 0.3251, 0.6452], ["O", 0.0455, 0.4057, 0.3859], ["O", 0.9196, 0.7814, 0.9032], ["O", 0.9014, 0.7713, 0.8085], ["O", 0.1166, 0.0318, 0.424], ["O", 0.5614, 0.9312, 0.7452], ["O", 0.3572, 0.632, 0.5425], ["O", 0.6527, 0.109, 0.6592], ["O", 0.8594, 0.0146, 0.6605], ["O", 0.4179, 0.9611, 0.3487], ["Si", 0.214, 0.1528, 0.3874], ["Zr", 0.6708, 0.6039, 0.5046], ["Si", 0.5792, 0.2235, 0.7846], ["Zr", 0.2727, 0.1828, 0.7877], ["O", 0.5956, 0.2254, 0.3653], ["O", 0.4362, 0.0721, 0.434], ["O", 0.562, 0.6595, 0.4484], ["O", 0.4574, 0.446, 0.4971], ["O", 0.1705, 0.8946, 0.5972], ["O", 0.3482, 0.5245, 0.378], ["Si", 0.0255, 0.8633, 0.5748], ["O", 0.141, 0.2407, 0.546], ["O", 0.3783, 0.7151, 0.2857], ["O", 0.186, 0.4559, 0.483], ["O", 0.8064, 0.9, 0.8477], ["O", 0.3782, 0.3526, 0.8248], ["Zr", 0.466, 0.4672, 0.4168], ["Zr", 0.0001, 0.3444, 0.4575], ["Zr", 0.9086, 0.967, 0.7854], ["O", 0.3512, 0.5415, 0.2164], ["O", 0.2959, 0.7192, 0.6361], ["O", 0.5652, 0.3755, 0.8841], ["Zr", 0.8956, 0.4966, 0.708], ["Si", 0.6011, 0.4769, 0.6859], ["Zr", 0.2517, 0.6727, 0.4924], ["O", 0.8089, 0.3502, 0.4401], ["O", 0.0033, 0.9156, 0.7213], ["O", 0.0953, 0.0629, 0.8127], ["O", 0.274, 0.0655, 0.7295], ["O", 0.662, 0.6101, 0.6518], ["Si", 0.767, 0.3488, 0.4959], ["O", 0.8124, 0.7845, 0.4826], ["O", 0.5235, 0.8704, 0.5878], ["O", 0.5728, 0.8191, 0.3761], ["O", 0.339, 0.7426, 0.7297], ["O", 0.4014, 0.5772, 0.6824], ["O", 0.9143, 0.3785, 0.52], ["O", 0.2186, 0.8552, 0.7919], ["O", 0.328, 0.1318, 0.361], ["O", 0.2894, 0.2762, 0.429], ["Si", 0.2726, 0.6012, 0.249], ["O", 0.9086, 0.5381, 0.3682], ["O", 0.8766, 0.2043, 0.6054], ["O", 0.636, 0.3815, 0.7871], ["O", 0.6481, 0.205, 0.5109], ["O", 0.1288, 0.6544, 0.5477], ["O", 0.93, 0.4497, 0.6248], ["Zr", 0.9445, 0.547, 0.5637], ["Zr", 0.3551, 0.8902, 0.5954], ["O", 0.7388, 0.8178, 0.7399], ["O", 0.5013, 0.655, 0.799], ["Zr", 0.1624, 0.1285, 0.488], ["O", 0.6918, 0.4, 0.6816], ["O", 0.1837, 0.6618, 0.3595], ["Zr", 0.8133, 0.8017, 0.6777], ["O", 0.0921, 0.3221, 0.6452], ["O", 0.5593, 0.4514, 0.3589], ["Si", 0.5517, 0.7921, 0.4329], ["O", 0.369, 0.9947, 0.664], ["O", 0.1698, 0.8006, 0.7], ["O", 0.5714, 0.5289, 0.7367], ["O", 0.8285, 0.9958, 0.5624], ["O", 0.7611, 0.4746, 0.5229], ["O", 0.3619, 0.4562, 0.6028], ["O", 0.3932, 0.7579, 0.4381], ["O", 0.9761, 0.9118, 0.6227], ["Zr", 0.286, 0.367, 0.6732], ["Zr", 0.7059, 0.9988, 0.6184], ["Zr", 0.388, 0.7768, 0.3525], ["O", 0.3445, 0.8815, 0.5204], ["Zr", 0.1633, 0.9799, 0.6711], ["O", 0.6224, 0.8119, 0.6587], ["Si", 0.8216, 0.7686, 0.8587], ["H", 0.4463, 0.4208, 0.3111], ["H", 0.1986, 0.74, 0.2259], ["H", 0.418, 0.601, 0.1935], ["H", 0.3817, 0.4447, 0.2629], ["H", 0.5198, 0.7127, 0.8267], ["H", 0.5148, 0.2781, 0.8853], ["H", 0.6505, 0.4057, 0.9001], ["H", 0.0066, 0.8625, 0.9039]]}, "definitions": "The barrier for holes is the channel's valence edge less the insulator's, and that for electrons is the insulator's conduction edge less the channel's. By our own rule, the glass's valence edge passes over one filled level for every 20 anions, which in oxides usually puts it 0.2 to 0.7 eV under the highest, and with nitrogen can put it further. Its conduction edge passes over up to as many empty levels that are spread over fewer than ten atoms.", "run_times": ["r²SCAN and HSE06 on the channel in our DFT code, 2 runs (3 to 12 atoms): 24 to 45 s each on 16 vCPUs (AMD EPYC, Intel Xeon).", "melt, quench and vibrations of the glass with PET-MAD, 6 runs (102 atoms): 1,764 to 1,959 s each on 4 vCPUs (AMD EPYC).", "r²SCAN relaxation of the glass in our DFT code, 6 runs (102 atoms): 129 to 312 s each on 16 vCPUs (AMD EPYC, Intel Xeon).", "levels of the glass in our DFT code, once with HSE06 and twice with dielectric-dependent PBE0, 6 runs (102 atoms): 191 to 314 s each on 16 vCPUs (AMD EPYC, Intel Xeon).", "melt and quench of the film with PET-MAD, 16 runs (132 atoms): 923 to 4,598 s each on 4 vCPUs (AMD EPYC, Intel Xeon).", "relaxation of the sheet on the film with PET-MAD and D3, 16 runs (168 atoms): 529 to 908 s each on 4 vCPUs (AMD EPYC).", "r²SCAN+rVV10 relaxation of the stack in our DFT code, 16 runs (168 atoms): 75 to 250 s each on 16 vCPUs (AMD EPYC, Intel Xeon)."]}